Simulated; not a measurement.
{"material": "amorphous As₃₁Sb₃₁Se₃₈", "family": "infrared chalcogenide glasses", "design": {"base": "Se", "second": "As", "second_percent": 31, "third": "Sb", "third_percent": 31, "fourth": null, "fourth_percent": 0}, "nominal_atomic_percent": {"As": 31.0, "Sb": 31.0, "Se": 38.0}, "method": "One cell of this glass, which learned potentials quenched from the melt and DFT then relaxed. One cell's values scatter about the glass's. The melts were cooled under a load, which was chosen to bring six trial glasses near their measured densities. So fast a quench leaves more disorder than a real glass has, and the composition may really crystallise or unmix. VASP then calculated the cells in r²SCAN+rVV10 at one k-point, without spin. A cell counts as relaxed if no force is over 0.15 eV/Å. A learned potential proposes how the ions follow a strain or a field, and directions in which it slides are pinned. That can leave one cell's modulus a fifth too high. The moduli are Voigt's averages, an upper bound. Neighbours are counted within 0.4 Å of the sum of their covalent radii but not across four-membered rings, and their means are over the atoms. The mean bond length averages each kind of bond's median. The formation energy is from the elements' crystals and molecules, whose runs had their own cutoff and k-meshes, with no correction. The electrons' responses are plain r²SCAN's. The spectrum is of independent electrons on a finer mesh, with the empty bands raised by HSE06's shift. Tauc's line is fitted where α is 100,000 to 400,000 per cm. The index is at 1550 nm, from that spectrum alone. The index leaves out the defects' absorption, below the Tauc gap or under 0.25 eV in r²SCAN. A nearly gapless cell's index can be a fifth from the others'.", "check_against_measurements": {"summary": "Against measurements on chalcogenide films and glasses, this method's mean error, and its root-mean-square error in a change, were: density 3% low and 4% (32 cases, and 1 with no value); Young's modulus 14% low and 20% (32 cases); index 7% high and 11% (18 cases); dielectric constant κ 4% high and 24% (8 cases, and 2 with no value); Tauc gap 22% low and 29% (27 cases). Over amorphous materials of all sorts, they were 1% high and 2% for 50 bond lengths, and 1% high and 13% for 53 coordination numbers. Between like materials the Tauc gap did no better than predicting no change. There were too few cases to judge dielectric constant κ. No formation energy or thermal conductivity was compared.", "properties": {"density": {"bar": "met", "least_change_taken_as_resolved": "10%"}, "Young's modulus": {"bar": "missed, with an error in a change of 20%, against a bar of 13% and 44% for predicting no change", "least_change_taken_as_resolved": "22%"}, "refractive index": {"bar": "missed, with an error in a change of 11%, against a bar of 3.5% and 22% for predicting no change", "least_change_taken_as_resolved": "13%"}, "mean bond length": {"bar": "missed, with an error in a change of 2.7% among films, against a bar of 2% and 22% for predicting no change", "least_change_taken_as_resolved": "4%"}, "mean coordination number": {"bar": "missed, with an error in a change of 13% (15% among films), against a bar of 10% and 69% for predicting no change", "least_change_taken_as_resolved": "17%"}}, "failed": {"Tauc gap, between like materials": "an error in a change of 29%, against a bar of 9% and 24% for predicting no change"}}, "atoms_in_the_cell": {"As": 31, "Sb": 31, "Se": 38}, "density_g_per_cm3": 5.127, "youngs_modulus_gpa": 22.143, "mean_coordination": 2.74, "mean_bond_length_angstrom": 2.61, "formation_energy_ev_per_atom": -0.036, "static_dielectric_constant": 22.591, "refractive_index": 3.912, "tauc_gap_ev": 0.919, "bulk_modulus_gpa": 18.412, "shear_modulus_gpa": 8.52, "electronic_dielectric_constant": 13.589, "hse06_gap_between_levels_at_gamma_ev": 0.614, "failures": [], "structure_from_the_learned_potential": {"cubic_cell_side_angstrom": 14.191, "positions_angstrom": {"As": [[6.692, 5.998, 8.25], [12.48, 0.169, 13.636], [13.592, 12.207, 13.537], [5.941, 8.374, 8.25], [7.458, 12.977, 12.553], [13.708, 3.491, 0.039], [7.042, 3.378, 10.714], [5.456, 5.15, 10.258], [7.138, 9.121, 6.227], [1.705, 3.376, 11.122], [3.954, 10.23, 11.805], [4.24, 7.234, 0.017], [6.473, 6.429, 0.765], [10.292, 13.27, 13.214], [4.779, 1.315, 1.839], [5.142, 4.674, 6.794], [12.431, 3.214, 10.559], [7.023, 3.056, 6.8], [5.123, 8.107, 12.062], [3.796, 4.012, 8.788], [6.236, 11.99, 0.292], [6.899, 7.925, 2.714], [11.384, 11.031, 13.408], [4.098, 9.256, 1.369], [9.766, 7.096, 0.139], [3.392, 13.617, 1.199], [6.785, 1.711, 8.893], [2.73, 4.593, 12.931], [6.056, 6.303, 4.417], [13.924, 2.187, 12.165], [12.376, 0.185, 1.928]], "Sb": [[1.487, 13.805, 7.763], [5.947, 4.387, 2.542], [0.462, 5.985, 13.447], [1.945, 10.519, 0.364], [12.107, 6.661, 6.053], [9.395, 6.895, 2.893], [10.189, 11.695, 7.683], [7.689, 8.759, 12.617], [4.076, 1.76, 4.43], [0.826, 5.682, 8.477], [11.517, 5.52, 11.66], [9.649, 3.655, 4.832], [6.37, 11.707, 6.124], [11.396, 2.711, 1.345], [11.336, 7.827, 8.669], [3.66, 8.162, 6.865], [1.543, 13.443, 3.22], [5.436, 2.661, 12.789], [12.913, 7.965, 2.529], [1.827, 9.263, 10.364], [13.33, 2.43, 5.914], [2.001, 3.118, 1.021], [11.555, 0.5, 7.338], [10.392, 12.092, 4.698], [7.202, 14.097, 1.854], [2.56, 8.23, 3.252], [13.96, 11.668, 10.901], [3.239, 1.16, 11.455], [0.465, 10.245, 6.189], [5.532, 11.158, 9.851], [10.085, 1.984, 10.904]], "Se": [[5.668, 13.493, 11.041], [14.041, 12.989, 5.936], [9.43, 9.281, 6.868], [1.885, 0.678, 13.974], [14.19, 10.244, 2.275], [11.641, 10.472, 11.053], [12.938, 10.235, 8.005], [13.922, 14.017, 9.764], [0.597, 7.174, 6.304], [10.388, 0.48, 5.008], [9.8, 5.865, 9.786], [3.513, 13.472, 4.94], [12.301, 4.413, 7.348], [4.351, 1.687, 8.83], [1.257, 2.173, 7.419], [1.051, 1.736, 3.389], [7.993, 10.33, 0.494], [3.747, 5.956, 3.722], [11.915, 4.19, 3.422], [7.911, 10.503, 10.7], [7.871, 11.77, 3.988], [1.019, 6.088, 1.753], [9.639, 4.878, 13.517], [7.858, 12.794, 7.892], [2.641, 10.449, 7.815], [4.223, 9.655, 4.765], [9.136, 6.063, 5.617], [10.593, 9.178, 3.164], [2.908, 6.943, 9.63], [13.528, 7.081, 10.042], [6.519, 1.239, 5.324], [0.863, 8.814, 12.965], [8.473, 3.584, 2.478], [10.418, 13.015, 1.869], [12.092, 7.669, 0.027], [10.56, 13.644, 10.773], [9.758, 2.191, 8.345], [7.51, 1.086, 13.536]]}}, "structure_relaxed_by_dft": {"cubic_cell_side_angstrom": 14.336, "positions_angstrom": {"As": [[6.689, 6.097, 8.232], [12.389, 0.198, 13.634], [13.732, 12.494, 13.406], [5.934, 8.467, 8.297], [7.605, 13.124, 12.427], [13.99, 3.456, 0.099], [7.167, 3.48, 10.681], [5.504, 5.224, 10.254], [7.202, 9.187, 6.31], [1.779, 3.488, 11.323], [4.011, 10.224, 12.099], [4.231, 7.28, 0.163], [6.501, 6.469, 0.856], [10.296, 13.248, 13.301], [4.909, 1.322, 1.77], [5.243, 4.673, 6.737], [12.649, 3.255, 10.659], [7.142, 3.106, 6.875], [5.203, 8.113, 12.39], [3.862, 4.133, 8.734], [6.486, 12.131, 0.114], [6.806, 8.083, 2.73], [11.619, 11.142, 13.559], [4.055, 9.388, 1.434], [9.829, 6.959, 0.22], [3.58, 13.767, 1.028], [6.795, 1.734, 8.96], [2.758, 4.676, 13.212], [5.982, 6.458, 4.463], [14.142, 2.212, 12.298], [12.489, 0.052, 1.82]], "Sb": [[1.514, 14.081, 7.84], [6.019, 4.464, 2.635], [0.45, 5.954, 13.597], [1.894, 10.585, 0.351], [12.476, 6.591, 6.12], [9.328, 7.159, 3.019], [10.162, 11.673, 7.762], [7.784, 8.844, 12.957], [4.159, 1.706, 4.373], [0.888, 5.693, 8.836], [11.737, 5.583, 11.736], [9.808, 3.686, 4.64], [6.418, 11.781, 6.248], [11.683, 2.649, 1.285], [11.601, 7.921, 8.657], [3.602, 8.412, 7.01], [1.804, 13.408, 3.107], [5.639, 2.852, 12.818], [13.047, 7.985, 2.534], [1.817, 9.362, 10.65], [13.354, 2.434, 5.983], [2.14, 3.079, 1.157], [11.67, 0.46, 7.433], [10.396, 12.145, 4.819], [7.342, 14.31, 1.652], [2.544, 8.37, 3.363], [13.912, 11.78, 10.767], [3.34, 1.313, 11.631], [0.608, 10.566, 6.318], [5.502, 11.179, 10.083], [10.32, 1.975, 11.072]], "Se": [[5.426, 13.497, 11.292], [0.002, 13.138, 5.922], [9.176, 9.263, 7.71], [2.017, 0.785, 14.106], [14.229, 10.313, 2.163], [11.674, 10.452, 11.229], [13.079, 10.382, 8.015], [14.06, 14.236, 9.752], [0.727, 6.891, 6.506], [10.398, 0.416, 5.157], [10.008, 6.042, 9.882], [3.778, 13.51, 4.8], [12.132, 4.324, 7.358], [4.343, 1.813, 8.933], [1.239, 2.274, 7.38], [1.055, 1.49, 3.33], [8.227, 10.5, 0.573], [3.702, 6.039, 3.698], [12.057, 4.282, 3.313], [7.879, 10.626, 11.033], [7.875, 11.979, 4.111], [0.876, 6.326, 1.776], [9.798, 4.847, 13.541], [7.874, 12.857, 8.071], [2.694, 10.717, 7.993], [4.24, 9.766, 4.865], [9.287, 6.114, 5.463], [10.63, 9.294, 3.36], [2.916, 7.052, 9.957], [13.691, 7.323, 10.166], [6.661, 1.401, 5.254], [0.815, 8.843, 13.122], [8.569, 3.797, 2.323], [10.457, 13.169, 1.88], [12.087, 7.762, 0.057], [10.753, 13.765, 10.913], [9.884, 2.102, 8.511], [7.613, 1.183, 13.554]]}}, "run_times": ["melt and quench on a learned NEP in LAMMPS, and an anneal on PET-MAD-S 1.6, 6 runs (100 atoms): 667 to 708 s each on 4 vCPUs (Intel Xeon).", "r²SCAN+rVV10 relaxation in VASP, 6 runs (100 atoms): 598 to 1,773 s each on 16 vCPUs (AMD EPYC).", "r²SCAN response to a field in VASP, with no result: 9,590 s on 16 vCPUs (AMD EPYC).", "r²SCAN+rVV10 elastic constants in VASP, 6 runs (100 atoms): 840 to 1,458 s each on 16 vCPUs (AMD EPYC).", "HSE06 levels in VASP, 4 runs (100 atoms): 157 to 395 s each on 16 vCPUs (AMD EPYC).", "r²SCAN optical spectrum in VASP, 4 runs (100 atoms): 413 to 836 s each on 16 vCPUs (AMD EPYC, Intel Xeon).", "r²SCAN response to a field in VASP, 3 runs (100 atoms): 1,867 to 5,584 s each on 16 vCPUs (AMD EPYC, Intel Xeon).", "r²SCAN+rVV10 force constants in VASP, 3 runs (100 atoms): 607 to 735 s each on 16 vCPUs (AMD EPYC)."]}